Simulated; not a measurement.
{"formula": "CaV(PO4)2", "space_group": "C2/m", "property": "effective masses", "method": {"name": "r²SCAN+U without spin–orbit coupling or phonons, as the bare bands' conductivity masses, averaged over each edge's carriers at 300 K", "program": "The DFT code and BoltzTraP2 26.3.1"}, "notes": ["A carrier's mass is the harmonic mean over directions.", "The distance to the next band is the least at one k-point, among the states within 0.1 eV of the edge.", "The masses are averaged over magnetic domains.", "The moments are held in their order, which a real crystal may have lost at 300 K. Another order, even of nearly the same energy, can halve or double a heavy mass.", "Values are capped at 50 mₑ. A heavier mass is only rough, and the interpolation's noise can make it far too light.", "These masses can depend strongly on the U, and with the same U two codes differed by a quarter in one of our tests. Real carriers in such a crystal may hop as small polarons, which are left out.", "The remaining notes are on the crystal's structure and ground state.", "r²SCAN+U can choose the wrong magnetic order, or give one to a crystal that really has none.", "A U can give moments to a compound with one d electron that really has none, as it does the metal SrVO₃, and VO₂, whose ions really pair."], "caution": "Some of these results are doubtful; see the notes after them.", "values": {"electron_mass_mₑ": 8.7, "electron_masses_by_direction_mₑ": {"along a": 5.1, "along b": 7.7, "normal to the ab plane": 50}, "electron_density_of_states_mass_mₑ": 9.1, "effective_density_of_conduction_states_at_300_K_per_cm3": 6.8e+20, "distance_to_the_next_conduction_band_of_its_spin_eV": 0.08, "hole_mass_mₑ": 8.1, "hole_masses_by_direction_mₑ": {"along b": 3.1, "at 30° from c": 24, "at 30° from the normal to the bc plane": "over 50"}, "hole_density_of_states_mass_mₑ": 13, "effective_density_of_valence_states_at_300_K_per_cm3": 1.2e+21, "distance_to_the_next_valence_band_of_its_spin_eV": 0.34}, "structure": {"cell": {"a": 7.852, "b": 5.22, "c": 7, "beta": 92.86}, "sites": [["Ca", "2a", 0, 0, 0], ["V", "2c", 0, 0, 0.5], ["P", "4i", 0.3641, 0, 0.7261], ["O", "4i", 0.2298, 0, 0.5554], ["O", "4i", 0.2889, 0, 0.9186], ["O", "8j", 0.0266, 0.2554, 0.2953]], "relaxed_in": "r²SCAN+U (U = 1 eV on V)", "starting_structure": "a calculated one from the Open Quantum Materials Database"}, "ground_state": {"method": "r²SCAN+U", "program": "dft", "energy_above_hull_meV_per_atom": 0, "magnetic_order": "antiferromagnetic"}, "notes_on_the_results": {"notes": ["Holes: 3.10 mₑ along b, 24.0 at 30° from c and 180 at 30° from the normal to the bc plane, with a harmonic mean of 8.10. Their density-of-states mass, with all bands and valleys, is 13.3 mₑ. At the edge's own wavevector, the next band of its spin lies 0.74 eV lower. Among the states within 0.1 eV of the edge, that vertical distance falls to about 0.34 eV.", "The gap of these bands, 1.58 eV, is well under HSE06's, 3.14, but HSE06 can overstate the gaps of such compounds, so either may be the nearer.", "The magnetic cell is twice as large as the crystal's primitive cell. That folds the bands, so the next band can be the same one, brought from another wavevector."], "on_the_method": {"known_error": "We have no test on magnets or on bands as narrow as its electrons' and holes', whose masses depend strongly on the functional and the U, and whose real carriers often hop as small polarons."}}, "run_times": {"this_property": ["r²SCAN+U single point with band energies, 5 runs (24 atoms, 144 k-points, spin-polarised): from 13 s (bands at 1 k-point) to 67 s (bands at 320 k-points) on 16 vCPUs (AMD EPYC), summing to 4.2 min.", "BoltzTraP2, band interpolation and Boltzmann transport (24 atoms, 8 bands, 379 irreducible k-points): 5 s on 4 vCPUs (Intel Xeon).", "Together these used 67 vCPU-minutes."]}}